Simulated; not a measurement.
{"formula": "ZrCr2CP", "space_group": "Cmcm", "property": "plasma frequency and Fermi velocity", "method": {"name": "r²SCAN", "program": "The DFT code and BoltzTraP2 26.3.1", "known_error": "In our tests on 28 metals, its plasma frequencies missed the measured ones by 13% in the median and were mostly too high, most of all in the magnets Fe and FeSn, at 1.7 and 2.6 times the measured."}, "notes": ["BoltzTraP2 interpolated the bands from 431 irreducible k-points. The sums over the Fermi surface are at 300 K, without spin–orbit coupling. The plasma frequency is Drude's, unscreened. All electrons are taken to have one mean free path λ, which isn't calculated. Correlations that make electrons heavier are left out.", "These are the figures of the magnetic order that is given, and can change much with that order.", "The remaining notes are on the crystal's structure and ground state.", "r²SCAN puts the magnetic metals Cr, Fe and Co too low in energy beside many of their compounds, so one that has been made can seem unstable, most of all where that element is among its competing phases.", "r²SCAN can give a metal moments that are too large, or that the real one lacks, and can choose the wrong order."], "caution": "The crystal's structure or ground state is in some doubt; see the notes after the results.", "structure": {"cell": {"a": 3.513, "b": 10.516, "c": 6.847}, "sites": [["Zr", "4c", 0, 0.4612, 0.25], ["Cr", "8f", 0, 0.1724, 0.0609], ["C", "4a", 0, 0, 0], ["P", "4c", 0, 0.7398, 0.25]], "relaxed_in": "r²SCAN", "starting_structure": "a calculated one from the Alexandria database"}, "values": {"plasma_frequency_eV": 2.26, "rms_fermi_velocity_1e5_m_per_s": 2.47, "resistivity_times_mean_free_path_1e-16_ohm_m2": 25.5, "lowest_plasma_frequency_eV": 1.99, "highest_plasma_frequency_eV": 2.69, "resistivity_times_mean_free_path_along_best_axis_1e-16_ohm_m2": 18.6, "resistivity_times_mean_free_path_along_worst_axis_1e-16_ohm_m2": 32.8, "spin_polarisation_of_current_percent": -24}, "ground_state": {"method": "r²SCAN", "program": "dft", "energy_above_hull_meV_per_atom": 43, "magnetic_order": "ferrimagnetic"}, "notes_on_the_results": {"notes": ["The plasma frequency is 2.69 eV along a, 2.03 along c and 1.99 along b, with a root mean square of 2.26.", "The resistivity times λ is 18.6 × 10⁻¹⁶ Ω m² along a, 29.7 along c and 32.8 along b, with a harmonic mean of 25.5.", "The mean plasma frequency is 1.40 eV for the majority spin and 1.78 eV for the minority spin, which add in squares. In these sums the two spins have 0.19 and 0.22 states per eV and atom, with root-mean-square velocities of 2.26 and 2.64 × 10⁵ m/s. With one relaxation time, the current's spin polarisation is 24%, in favour of the minority spin.", "The remaining notes are on the crystal's structure and ground state.", "In its magnetic order, a distortion strains the crystal by up to 0.2% and shifts atoms by up to 0.05 Å, which is averaged out in the structure that is given."]}, "run_times": {"this_property": ["r²SCAN single point with band energies, 3 runs (10 atoms, 800 k-points, spin-polarised): from 35 s (bands at 168 k-points) to 46 s (bands at 431 k-points) on 16 vCPUs (AMD EPYC), summing to 1.9 min.", "BoltzTraP2, band interpolation and Boltzmann transport, 2 runs (10 atoms, 9 bands): 4 s (168 irreducible k-points) and 4 s (431 irreducible k-points) on 4 vCPUs (AMD EPYC).", "Together these used 31 vCPU-minutes."]}}